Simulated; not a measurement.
{"formula": "Ni2CuZn3", "space_group": "P4/mmm", "property": "relaxed structure and formation energy", "method": {"name": "r²SCAN", "program": "dft", "known_error": "On alloys and other crystals with few anions or none in our tests, it missed measured formation enthalpies by 0.05 eV per atom and volumes by 1.5% on average. Its competing phases and elements may have used one too. Put on one zero, their energies agreed within 0.13 meV per atom in nine of ten, but about one magnetic run in fifty ended in another state."}, "notes": ["A learned potential took the relaxation's first steps, and DFT finished it. No distortion of lower symmetry was looked for, except any that an order of spins or orbitals brings, so the crystal may be unstable against one.", "The hull is built from a list of measured and predicted phases of these elements, in the same method. Most of those were relaxed by a learned potential and then loosely by DFT, which in a few left the potential's cell as it was.", "In our tests the cohesive energies of 22 transition metals missed by 0.4 eV per atom on average, and a compound carries its elements' errors in proportion.", "The states at the Fermi level are averaged over about 0.1 eV.", "A label such as Zn1 counts that element's sites, in the structure's order.", "The formation energy is relative to ferromagnetic fcc Ni, fcc Cu and hcp Zn.", "Our list of phases has no other structure of this formula, so none was compared."], "values": {"formation_energy_eV_per_atom": -0.203, "energy_above_hull_meV_per_atom": 3, "cohesive_energy_eV_per_atom": 3.14, "band_gap_eV": 0.0, "states_at_fermi_level_per_eV_per_atom": 0.34, "unenhanced_sommerfeld_coefficient_mJ_per_K2_per_mol_of_atoms": 0.81, "density_g_per_cm3": 8.79, "volume_Å3_per_atom": 11.87, "magnetic_order": "none", "dimensions_of_bonding": 3, "is_polar": false, "nearest_neighbours_Å": {"Ni–Zn": 2.48, "Cu–Zn": 2.57}, "neighbours": {"Ni": "8 Zn at 2.48 Å and 4 Ni at 2.69 Å [cuboctahedron]", "Cu": "8 Zn at 2.57 Å and 4 Cu at 2.69 Å [cuboctahedron]", "Zn1": "8 Ni at 2.48 Å and 4 Zn at 2.69 Å [cuboctahedron]", "Zn2": "4 Ni at 2.48 Å, 4 Cu at 2.57 Å and 4 Zn at 2.69 Å [cuboctahedron]"}, "shortest_distances_of_other_pairs_Å": {"Ni–Cu": 3.33}, "lowest_mixture_of_other_formulas": [{"formula": "NiZn", "space_group": "P4/mmm", "share_of_atoms": 0.667, "formation_energy_eV_per_atom": -0.254, "structure_is_from": "the Materials Project"}, {"formula": "Cu5Zn8", "space_group": "I-43m", "share_of_atoms": 0.228, "formation_energy_eV_per_atom": -0.126, "structure_is_from": "the Materials Project"}, {"formula": "Cu3Zn", "space_group": "Pm-3m", "share_of_atoms": 0.105, "formation_energy_eV_per_atom": -0.076, "structure_is_by_analogy": true}], "energy_above_that_mixture_meV_per_atom": 3}, "structure": {"cell": {"a": 2.689, "c": 9.846}, "sites": [["Ni", "2g", 0, 0, 0.3377], ["Cu", "1a", 0, 0, 0], ["Zn", "1d", 0.5, 0.5, 0.5], ["Zn", "2h", 0.5, 0.5, 0.1757]], "relaxed_in": "r²SCAN", "before_relaxation": {"source": "a calculated one from the Alexandria database", "space_group": "P4/mmm", "cell": {"a": 2.701, "c": 10.229}, "sites": [["Ni", "2g", 0, 0, 0.3375], ["Cu", "1a", 0, 0, 0], ["Zn", "1d", 0.5, 0.5, 0.5], ["Zn", "2h", 0.5, 0.5, 0.1762]]}}, "notes_on_the_results": {"notes": ["The relaxed crystal is itself among the listed phases, one from Alexandria.", "No lower state came from starting with parallel or opposed spins."]}, "run_times": {"relaxation_and_ground_state": ["The learned potential PET-OMat, first guess at the structure, which DFT may not use (6 atoms): 12 s on 4 vCPUs (AMD EPYC).", "r²SCAN single point, 13 runs: from 6 s (6 atoms, 486 k-points, light settings) to 36 s (12 atoms, 256 k-points, spin-polarised, light settings) on 4 vCPUs (AMD EPYC), summing to 3.1 min.", "r²SCAN relaxation (6 atoms, 512 k-points, 6 steps): 17 s on 4 vCPUs (AMD EPYC).", "r²SCAN relaxation (6 atoms, 1,200 k-points, 6 steps): 11 s on 16 vCPUs (AMD EPYC).", "r²SCAN single point with band energies (6 atoms, 600 k-points, bands at 288 k-points): 24 s on 4 vCPUs (AMD EPYC).", "Together these used 19 vCPU-minutes."]}}